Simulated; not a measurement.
{"formula": "La2Pd3Ga4Ge", "space_group": "P-4m2", "property": "optical response and colour of a metal", "method": {"name": "r²SCAN", "program": "dft", "known_error": "In our tests on 21 metals, its reflectance near 633 nm missed the measured one by 4 percentage points in the median, but by 19 to 28 in copper, TiN and AuAl₂, and in an earlier test by 38 in VN."}, "notes": ["The spectrum is that of independent particles, without local fields or spin–orbit coupling. The free electrons' damping isn't calculated, but taken as 0.1 eV. The transitions between bands are smeared by 0.1 eV, and their lifetimes, which would smooth peaks and dips, are left out.", "A reflectance is a flat surface's at normal incidence, and the colour is that of its mirror reflection in daylight. They and ε are means over polarisations. The film is free-standing and has that mean ε, and the sunlight is AM1.5G. The sphere is far smaller than the wavelength, and a value for a range is a mean over photon energy.", "r²SCAN misplaces the f levels of La, so the transitions from or to them are unreliable.", "The lowest plasmon is taken as the first energy at which ε₁ rises through zero with an ε₂ under 2, or under 5 if that zero is sharp. The strongest peak of energy loss can lie far higher. Over 8 eV ε₁ often grazes zero, so the plasmon can be many eV wide, and another zero could have counted. Its energy hasn't been tested against measurement."], "structure": {"cell": {"a": 4.373, "c": 10.339}, "sites": [["La", "2g", 0, 0.5, 0.2525], ["Pd", "1a", 0, 0, 0], ["Pd", "2g", 0, 0.5, 0.6249], ["Ga", "1c", 0.5, 0.5, 0.5], ["Ga", "1d", 0, 0, 0.5], ["Ga", "2g", 0, 0.5, 0.8633], ["Ge", "1b", 0.5, 0.5, 0]], "relaxed_in": "r²SCAN", "starting_structure": "a calculated one from the Alexandria database"}, "values": {"unscreened_plasma_energy_of_free_electrons_eV": 4.07, "least_unscreened_plasma_energy_over_polarisations_eV": 2.46, "polarisation_of_plasmon_and_onset": "across c", "lowest_plasmon_eV": 12.96, "interband_onset_eV": null, "reflectance_percent": {"450 nm": 52, "550 nm": 56, "633 nm": 59, "650 nm": 61}, "permittivity_at_633_nm": {"ε1": -6.2, "ε2": 17}, "interband_ε2": {"0.5 eV": 86, "0.75 eV": 56, "1 eV": 30, "1.25 eV": 27, "1.5 eV": 23, "2 eV": 16, "3 eV": 8.9, "5 eV": 7.4}, "plasmonic_quality_−ε1/ε2_at_633_nm": 0.37, "colour_CIELAB": {"L*": 80, "a*": 0, "b*": 4, "C*": 4}, "sunlight_absorbed_by_an_opaque_piece_percent": 38, "daylight_through_a_10_nm_film_percent": 28, "width_of_hyperbolic_range_eV": 0.0, "absorption_of_a_small_sphere_in_water_um2_per_um3": {"400 to 700 nm": 21, "700 to 1350 nm": 5.3}, "mean_interband_ε2_from_800_to_2500_nm": 40}, "ground_state": {"method": "r²SCAN", "program": "dft", "energy_above_hull_meV_per_atom": 47, "magnetic_order": "none"}, "notes_on_the_results": {"notes": ["The free electrons' plasma energy is 4.07 eV (4.7 across c and 2.5 along c). The plasmon is given for light polarised across c, where the crystal conducts best. That polarisation's ε₁ first rises through zero at 3.57 eV, but with an ε₂ of 8.5 that is too damped to count as a plasmon. The lowest zero that is sharp, or has little loss, is the plasmon at 12.96 eV.", "For light polarised across c, the ε₂ of the transitions between bands is already over 1 at 0.3 eV, the lowest energy that is looked at, so no onset is given. A clear window, in which it stays under 1 just above the plasmon, is looked for only where the plasmon lies under 5 eV.", "The absorption of a small sphere of it in water has no strong, clear peak between 0.5 and 5 eV, but rises to 68 μm² per μm³ by 5 eV. The sphere's plasmon needs ε₁ near −3.5 and a small ε₂.", "From 3.00 eV to 3.57 eV, ε₁ is negative for one polarisation and positive for another, and that is the widest of several such stretches. But to count as hyperbolic it has to be larger in size than ε₂ in both, and no such range is 0.05 eV wide. Within that stretch it comes nearest at 3.28 eV, where ε is −1.3 + 9.0i across c and 0.81 + 10i along c."]}, "run_times": {"this_property": ["r²SCAN single point with independent-particle optics (10 atoms, 294 k-points, 147-point k-mesh for the optics, 171 bands, k·p interpolation between the k-points): 1.7 min on 4 vCPUs (AMD EPYC)."]}}